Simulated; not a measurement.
{"formula": "C14H13N5O5", "space_group": "P-1", "property": "Bader charges", "method": {"name": "r²SCAN+rVV10, with Bader's analysis of the density", "program": "our DFT code", "known_error": "In our tests on over 100 crystals, our DFT code's and VASP's mean charges of an element differed by 0.01 e in the median, and by about 0.3 e at most, in perchlorates, where our DFT code's match a calculation with all the electrons."}, "notes": ["Sites are numbered by element in the order of the structure's list, and are given only where an element's atoms differ by 0.05 e or more.", "A Bader charge is not an oxidation state: in a salt it's usually smaller, and in an alloy it also counts how the atoms share the space.", "Our own script averages the atoms' charges, and gives any maximum of the density on a bond between two like atoms of a non-metal or metalloid to those atoms."], "caution": "The crystal's structure or ground state is in some doubt; see the notes after the results.", "structure": {"cell": {"a": 5.814, "b": 7.672, "c": 16.149, "alpha": 82.38, "beta": 81.01, "gamma": 86.44}, "sites": [["C", "2i", 0.0386, 0.4538, 0.1149], ["C", "2i", 0.0309, 0.4839, 0.807], ["C", "2i", 0.0707, 0.2212, 0.5222], ["C", "2i", 0.1015, 0.9716, 0.1008], ["C", "2i", 0.1086, 0.0574, 0.2458], ["C", "2i", 0.1638, 0.5025, 0.2333], ["C", "2i", 0.2074, 0.5481, 0.312], ["C", "2i", 0.2184, 0.9768, 0.1768], ["C", "2i", 0.2306, 0.6957, 0.5524], ["C", "2i", 0.2702, 0.4042, 0.1132], ["C", "2i", 0.2946, 0.6253, 0.4679], ["C", "2i", 0.4195, 0.9938, 0.319], ["C", "2i", 0.4413, 0.9012, 0.1822], ["C", "2i", 0.458, 0.0918, 0.7459], ["H", "2i", 0.0645, 0.8803, 0.7543], ["H", "2i", 0.0425, 0.9307, 0.9016], ["H", "2i", 0.0679, 0.5584, 0.9327], ["H", "2i", 0.071, 0.1539, 0.3956], ["H", "2i", 0.0316, 0.8422, 0.1014], ["H", "2i", 0.225, -0.0063, 0.0426], ["H", "2i", 0.2029, 0.4383, 0.7813], ["H", "2i", 0.2862, 0.1503, 0.7392], ["H", "2i", 0.3245, 0.4825, 0.4751], ["H", "2i", 0.3726, 0.5014, 0.3328], ["H", "2i", 0.4523, 0.6858, 0.4325], ["H", "2i", 0.4933, 0.0059, 0.3755], ["H", "2i", 0.4667, 0.1624, 0.8703], ["O", "2i", 0.255, 0.1566, 0.5399], ["O", "2i", 0.3491, 0.4315, 0.1845], ["O", "2i", 0.3592, 0.322, 0.9832], ["O", "2i", 0.3431, 0.6752, 0.6106], ["O", "2i", 0.381, 0.7292, 0.931], ["N", "2i", 0.0202, 0.7852, 0.5514], ["N", "2i", 0.0481, 0.6409, 0.3539], ["N", "2i", 0.0901, 0.6784, 0.4281], ["N", "2i", 0.2063, 0.0664, 0.3147], ["N", "2i", 0.4264, 0.3278, 0.0521]], "relaxed_in": "r²SCAN+rVV10", "starting_structure": "a measured one from the Crystallography Open Database"}, "values": {"mean_charges_e": {"C": 0.49, "H": 0.13, "O": -0.92, "N": -0.79}, "charges_of_unlike_sites_e": {"C1": 0.06, "C2": 0.04, "C3": 1.95, "C4": -0.02, "C5": 0.53, "C6": 0.46, "C7": 0.67, "C8": 0.0, "C9": 1.57, "C10": 0.9, "C11": 0.28, "C12": 0.53, "C13": -0.04, "C14": -0.04, "H1": 0.07, "H2": 0.05, "H3": 0.17, "H4": 0.56, "H5": 0.04, "H6": 0.05, "H7": 0.12, "H8": 0.08, "H9": 0.09, "H10": 0.13, "H11": 0.13, "H12": 0.12, "H13": 0.1, "O1": -1.23, "O2": -1.14, "O3": -0.52, "O4": -1.22, "O5": -0.5, "N1": -1.34, "N2": -0.72, "N3": -0.81, "N4": -1.34, "N5": 0.25}, "mean_basin_volumes_Å3": {"C": 9.1, "H": 5.9, "O": 17.3, "N": 11.8}}, "ground_state": {"method": "r²SCAN+rVV10", "program": "our DFT code", "energy_above_hull_meV_per_atom": 346, "magnetic_order": "none"}, "notes_on_the_results": {"notes": ["The remaining notes are on the crystal's structure and ground state.", "Its volume ends 5% smaller than in the measured structure from which it began. The calculation leaves out thermal and zero-point expansion.", "In our tests on crystals of molecules, so narrow a gap in r²SCAN+rVV10 was typically 25 to 40% narrower than HSE06's, which may itself be too narrow."]}, "run_times": {"this_property": ["Our DFT code, r²SCAN+rVV10 single point with Bader charges (74 atoms, 60 k-points): 29 s on 16 vCPUs (AMD EPYC)."]}}